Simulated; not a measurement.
{"material": "P-62m Pd₂Ge(11-21) on Pm-3m ScAl₃(111)", "family": "joints between two conductors", "design": {"substrate": "ScAl3", "film": "Pd2Ge", "fit": 1}, "method": "One abrupt interface between two stoichiometric slabs in vacuum, at 0 K, with the film strained to the substrate. Each crystal was relaxed beforehand in r²SCAN+rVV10 in VASP. The learned potential PET-MAD ranked its faces and endings, and with D3 chose the arrangement, and but for a ferromagnet set the film's thinning and inner displacements and each slab's far face, which DFT holds as they are. r²SCAN+rVV10 in our DFT code (PAW, 480 eV, dipole correction) relaxed up to 6 Å on each side of the interface, and the same atoms of each slab alone, for up to three pairs of endings. The values are those of the pair with the highest work of separation less what its two cuts cost in the potential.", "check_against_measurements": {"summary": "The works were compared with published values for 30 pairs. The 6 pairs of solid elements, whose values rest on estimated surface energies, were 0.27 J/m² off (root mean square), but the 24 of a metal on a carbide, nitride or boride, mostly measured as liquid drops and then raised by 28% (the median by which the solid metals' calculated surface energies exceed their liquids' measured surface tensions), were 1.3 J/m² too high on average, and their differences hardly beat predicting none (1.15 against 1.26 J/m²). The work functions of 41 faces, nearly all of elements, were 0.31 eV off, and 0.11 eV too low on average. Works between other compounds, and the distance, are unchecked. About a fifth of the library was added after this comparison: most of its magnets, ordered alloys and semimetals, every crystal of over 24 atoms, and those with Pr, Nd or a noble gas.", "properties": {"work of separation": {"bar": "missed, with an error in a change of 1.18 J/m², against a bar of 0.45 and 1.44 for predicting no change", "least_change_taken_as_resolved": "1.45 J/m²"}, "contact potential": {"bar": "missed, with an error in a change of 0.41 eV, against a bar of 0.30 and 0.82 for predicting no change", "least_change_taken_as_resolved": "0.45 eV"}}}, "warnings": ["Nothing tests whether the two crystals would react, or whether this interface could be grown. Other faces, endings or oxygen contents can give very different values."], "substrate": {"formula": "ScAl3", "space_group": "Pm-3m", "lattice_lengths_A": [4.079, 4.079, 4.079], "face": "(111)", "cells_in_the_ending": 1, "outer_planes_before_relaxing": "ScAl₃, ScAl₃ at 2.4 Å", "bare_work_function_eV": 4.4}, "film": {"formula": "Pd2Ge", "space_group": "P-62m", "lattice_lengths_A": [6.668, 6.668, 3.485], "face": "(11-21)", "cells_in_the_ending": 1, "outer_planes_before_relaxing": "Pd₂Ge₂, Pd₃ at 0.7 Å, PdGe at 1.2 Å, Pd₂Ge₂ at 2.5 Å", "bare_work_function_eV": 4.93}, "fit": "2 cells of Pd₂Ge(11-21) on 4 of ScAl₃(111), with [11-2-6] along [1-21], in 115.3 Å² and 170 atoms; the film is strained by +3.6% and −0.1% in the plane and −1.1% along its normal", "values": {"work_of_separation_J_per_m2": 2.8, "shortest_distance_across_A": 2.43, "contact_potential_eV": 0.54}, "standard_errors": {}, "definitions": {"work_of_separation_J_per_m2": "The energy to part the interface into two relaxed slabs, with the film still strained.", "shortest_distance_across_A": "The shortest distance between an atom of the substrate and one of the film.", "contact_potential_eV": "The film's work function less the substrate's, on the bare faces that join."}, "search": ["the learned potential PET-MAD, with D3's dispersion, relaxed 32 placings, and has a work of separation of 2.93 J/m² for this one", "ScAl₃ ends, before relaxing and in one cell of its face, in ScAl₃, ScAl₃ at 2.4 Å", "Pd₂Ge ends, before relaxing and in one cell of its face, in Pd₂Ge₂, Pd₃ at 0.7 Å, PdGe at 1.2 Å, Pd₂Ge₂ at 2.5 Å"], "other_endings": [], "bonding": "shortest distance across 2.43 Å (Pd–Al, the film's atom first); contacts within 1.17 times their covalent radii and 0.7 Å of both atoms' shortest: Pd–Al 19.1 per nm² at 2.43–2.89 Å, Ge–Al 1.7 per nm² at 2.51–2.52 Å, Ge–Sc 4.3 per nm² at 2.62–2.97 Å, Pd–Sc 6.9 per nm² at 2.84–3.37 Å", "structure": {"cell_A": [[0.0, 9.993, 0.0], [-11.538, 0.0, 0.0], [0.0, 0.0, 35.84]], "symbols": "Sc Al Al Al Sc Al Al Al Sc Al Al Al Sc Al Al Al Sc Al Al Al Sc Al Al Al Sc Al Al Al Sc Al Al Al Sc Al Al Al Sc Al Al Al Sc Al Al Al Sc Al Al Al Sc Al Al Al Sc Al Al Al Sc Al Al Al Sc Al Al Al Sc Al Al Al Sc Al Al Al Sc Al Al Al Sc Al Al Al Ge Pd Pd Pd Pd Pd Pd Ge Ge Ge Pd Pd Pd Pd Pd Pd Ge Ge Ge Pd Pd Pd Pd Pd Pd Ge Ge Ge Pd Pd Pd Pd Pd Pd Ge Ge Ge Pd Pd Pd Pd Pd Pd Ge Ge Ge Pd Pd Pd Pd Pd Pd Ge Ge Ge Pd Pd Pd Pd Pd Pd Ge Ge Ge Pd Pd Pd Pd Pd Pd Ge Ge Ge Pd Pd Pd Pd Pd Pd Ge Ge Ge Pd Pd Pd Pd Pd Pd Ge Ge", "substrate_atoms": 80, "positions_from_the_learned_potential_A": [[-5.77, 3.33, 7.04], [-1.46, 0.85, 6.95], [-2.89, 3.31, 6.95], [-4.31, 0.85, 6.95], [-5.77, 0.0, 9.42], [-4.32, 2.49, 9.35], [-2.89, 0.01, 9.35], [-7.22, 2.49, 9.35], [-2.88, 1.67, 11.73], [-7.21, 4.16, 11.73], [-5.77, 1.67, 11.73], [-4.33, 4.16, 11.73], [-5.76, 3.36, 14.04], [-1.45, 0.83, 14.1], [-2.88, 3.29, 14.07], [-4.35, 0.82, 14.08], [-5.77, 0.06, 16.48], [-4.36, 2.6, 16.42], [-2.96, 0.02, 16.39], [-7.16, 2.58, 16.32], [-8.66, 8.33, 7.04], [-4.35, 5.84, 6.95], [-5.77, 8.3, 6.95], [-7.2, 5.84, 6.95], [-8.66, 5.0, 9.42], [-7.2, 7.49, 9.35], [-5.77, 5.01, 9.35], [-10.11, 7.49, 9.35], [-5.77, 6.66, 11.73], [-10.1, 9.16, 11.73], [-8.65, 6.66, 11.73], [-7.21, 9.16, 11.73], [-8.66, 8.31, 14.1], [-4.34, 5.87, 14.06], [-5.77, 8.33, 14.16], [-7.2, 5.86, 14.06], [-8.68, 4.98, 16.23], [-7.27, 7.51, 16.63], [-5.76, 5.09, 16.4], [-10.14, 7.43, 16.53], [-0.0, 3.33, 7.04], [-7.23, 0.85, 6.95], [-8.66, 3.31, 6.95], [-10.08, 0.85, 6.95], [-0.0, 0.0, 9.42], [-10.09, 2.49, 9.35], [-8.66, 0.01, 9.35], [-1.46, 2.49, 9.35], [-8.65, 1.67, 11.73], [-1.44, 4.16, 11.73], [-0.0, 1.67, 11.73], [-10.1, 4.16, 11.73], [-11.53, 3.31, 14.15], [-7.19, 0.82, 14.07], [-8.65, 3.29, 14.05], [-10.09, 0.83, 14.1], [-0.01, 9.93, 16.37], [-10.1, 2.41, 16.65], [-8.59, 0.03, 16.42], [-1.46, 2.45, 16.62], [-2.89, 8.33, 7.04], [-10.12, 5.84, 6.95], [-0.0, 8.3, 6.95], [-1.43, 5.84, 6.95], [-2.89, 5.0, 9.42], [-1.43, 7.49, 9.35], [-0.0, 5.01, 9.35], [-4.34, 7.49, 9.35], [0.0, 6.66, 11.73], [-4.33, 9.16, 11.73], [-2.88, 6.66, 11.73], [-1.44, 9.16, 11.73], [-2.88, 8.31, 14.09], [-10.12, 5.82, 14.06], [-11.53, 8.31, 14.08], [-1.41, 5.82, 14.05], [-2.84, 5.01, 16.22], [-1.35, 7.43, 16.49], [-11.53, 4.9, 16.68], [-4.29, 7.49, 16.62], [-5.77, 1.68, 28.89], [-5.78, 4.1, 28.75], [-5.78, 6.93, 28.27], [-7.25, 9.73, 28.35], [-4.3, 9.73, 28.35], [-9.32, 7.6, 27.81], [-2.23, 7.6, 27.81], [-7.74, 5.29, 27.89], [-3.81, 5.29, 27.89], [-5.77, 8.76, 26.61], [-5.78, 1.32, 26.42], [-5.78, 4.25, 26.01], [-7.33, 6.8, 25.96], [-4.23, 6.8, 25.96], [-9.23, 4.65, 25.63], [-2.32, 4.65, 25.63], [-1.92, 7.4, 25.32], [-9.63, 7.41, 25.32], [-5.78, 6.09, 24.17], [-5.77, 8.67, 24.12], [-5.78, 1.59, 23.66], [-7.31, 4.13, 23.62], [-4.25, 4.15, 23.62], [-3.5, 7.01, 23.24], [-8.05, 7.02, 23.24], [-1.92, 4.81, 23.07], [-9.63, 4.82, 23.06], [-5.78, 3.37, 21.81], [-5.79, 5.96, 21.65], [-5.77, 8.89, 21.27], [-1.52, 6.44, 21.25], [-10.02, 6.45, 21.24], [-3.49, 4.3, 20.95], [-8.07, 4.27, 20.95], [-7.67, 7.23, 20.66], [-3.89, 7.19, 20.68], [-11.52, 5.64, 19.44], [-5.68, 3.06, 19.35], [-5.89, 6.49, 18.6], [-7.47, 8.92, 18.74], [-4.17, 8.84, 18.74], [-8.98, 6.49, 18.6], [-2.43, 6.63, 18.6], [-7.53, 4.4, 18.53], [-4.02, 4.64, 18.55], [-0.0, 6.68, 28.89], [-0.01, 9.1, 28.75], [-0.01, 1.93, 28.27], [-1.48, 4.73, 28.35], [-10.07, 4.73, 28.35], [-3.55, 2.6, 27.81], [-8.0, 2.6, 27.81], [-1.97, 0.29, 27.89], [-9.58, 0.29, 27.89], [-0.01, 3.77, 26.61], [-0.01, 6.32, 26.42], [-0.01, 9.25, 26.01], [-1.56, 1.81, 25.96], [-9.99, 1.81, 25.96], [-3.46, 9.65, 25.63], [-8.09, 9.65, 25.63], [-7.69, 2.4, 25.32], [-3.87, 2.42, 25.32], [-0.01, 1.09, 24.17], [-0.0, 3.67, 24.12], [-0.01, 6.58, 23.66], [-1.54, 9.13, 23.62], [-10.02, 9.14, 23.62], [-9.27, 2.02, 23.24], [-2.28, 2.03, 23.24], [-7.7, 9.81, 23.06], [-3.85, 9.81, 23.07], [-0.01, 8.4, 21.73], [-0.02, 0.98, 21.67], [-0.01, 3.9, 21.28], [-7.32, 1.4, 21.19], [-4.22, 1.41, 21.21], [-9.28, 9.24, 20.95], [-2.3, 9.22, 20.95], [-1.94, 2.25, 20.67], [-9.65, 2.21, 20.67], [-5.76, 0.6, 19.37], [-11.4, 8.0, 18.8], [-0.18, 1.56, 18.81], [-1.58, 3.94, 18.72], [-10.01, 3.82, 18.74], [-3.32, 1.61, 18.42], [-8.02, 1.71, 18.41], [-1.75, 9.54, 18.59], [-9.84, 9.92, 18.66]], "relaxed_positions_A": [[-5.77, 3.33, 7.04], [-1.46, 0.85, 6.95], [-2.89, 3.31, 6.95], [-4.31, 0.85, 6.95], [-5.77, 0.0, 9.42], [-4.32, 2.49, 9.35], [-2.89, 0.01, 9.35], [-7.22, 2.49, 9.35], [-2.88, 1.67, 11.73], [-7.21, 4.16, 11.73], [-5.77, 1.67, 11.73], [-4.33, 4.16, 11.73], [-5.76, 3.36, 14.08], [-1.44, 0.83, 14.1], [-2.88, 3.3, 14.08], [-4.36, 0.83, 14.08], [-5.76, 0.09, 16.51], [-4.36, 2.61, 16.44], [-2.95, 0.04, 16.35], [-7.18, 2.6, 16.36], [-8.66, 8.33, 7.04], [-4.35, 5.84, 6.95], [-5.77, 8.3, 6.95], [-7.2, 5.84, 6.95], [-8.66, 5.0, 9.42], [-7.2, 7.49, 9.35], [-5.77, 5.01, 9.35], [-10.11, 7.49, 9.35], [-5.77, 6.66, 11.73], [-10.1, 9.16, 11.73], [-8.65, 6.66, 11.73], [-7.21, 9.16, 11.73], [-8.66, 8.31, 14.11], [-4.34, 5.85, 14.05], [-5.78, 8.34, 14.15], [-7.21, 5.86, 14.06], [-8.69, 5.01, 16.27], [-7.28, 7.53, 16.63], [-5.76, 5.07, 16.39], [-10.15, 7.47, 16.57], [-0.0, 3.33, 7.04], [-7.23, 0.85, 6.95], [-8.66, 3.31, 6.95], [-10.08, 0.85, 6.95], [-0.0, 0.0, 9.42], [-10.09, 2.49, 9.35], [-8.66, 0.01, 9.35], [-1.46, 2.49, 9.35], [-8.65, 1.67, 11.73], [-1.44, 4.16, 11.73], [0.0, 1.67, 11.73], [-10.1, 4.16, 11.73], [-11.54, 3.31, 14.19], [-7.19, 0.83, 14.08], [-8.65, 3.31, 14.06], [-10.1, 0.82, 14.11], [-0.02, 9.93, 16.39], [-10.12, 2.41, 16.7], [-8.59, 0.02, 16.41], [-1.44, 2.46, 16.67], [-2.89, 8.33, 7.04], [-10.12, 5.84, 6.95], [-0.0, 8.3, 6.95], [-1.43, 5.84, 6.95], [-2.89, 5.0, 9.42], [-1.43, 7.49, 9.35], [-0.0, 5.01, 9.35], [-4.34, 7.49, 9.35], [0.0, 6.66, 11.73], [-4.33, 9.16, 11.73], [-2.88, 6.66, 11.73], [-1.44, 9.16, 11.73], [-2.89, 8.31, 14.1], [-10.11, 5.83, 14.07], [-11.54, 8.32, 14.08], [-1.43, 5.82, 14.04], [-2.84, 5.03, 16.26], [-1.37, 7.45, 16.46], [-11.53, 4.91, 16.73], [-4.27, 7.51, 16.65], [-5.75, 1.69, 28.94], [-5.75, 4.11, 28.8], [-5.75, 6.94, 28.33], [-7.23, 9.74, 28.41], [-4.28, 9.74, 28.41], [-9.3, 7.61, 27.86], [-2.21, 7.61, 27.86], [-7.72, 5.3, 27.95], [-3.78, 5.3, 27.94], [-5.75, 8.77, 26.66], [-5.75, 1.33, 26.48], [-5.76, 4.26, 26.07], [-7.31, 6.82, 26.02], [-4.2, 6.81, 26.02], [-9.21, 4.66, 25.69], [-2.29, 4.66, 25.69], [-1.9, 7.41, 25.37], [-9.61, 7.42, 25.37], [-5.76, 6.1, 24.22], [-5.75, 8.68, 24.17], [-5.75, 1.6, 23.71], [-7.28, 4.14, 23.68], [-4.23, 4.16, 23.67], [-3.48, 7.02, 23.29], [-8.03, 7.03, 23.29], [-1.9, 4.81, 23.12], [-9.6, 4.82, 23.13], [-5.75, 3.37, 21.87], [-5.78, 5.96, 21.66], [-5.78, 8.91, 21.32], [-1.52, 6.45, 21.31], [-9.98, 6.46, 21.32], [-3.45, 4.29, 20.99], [-8.09, 4.25, 20.99], [-7.67, 7.24, 20.71], [-3.86, 7.21, 20.75], [-11.48, 5.68, 19.49], [-5.69, 3.11, 19.41], [-5.92, 6.4, 18.54], [-7.4, 8.89, 18.76], [-4.26, 8.79, 18.8], [-9.06, 6.51, 18.65], [-2.38, 6.64, 18.63], [-7.57, 4.37, 18.55], [-3.98, 4.61, 18.58], [0.02, 6.69, 28.94], [0.02, 9.11, 28.8], [0.02, 1.94, 28.33], [-1.46, 4.74, 28.41], [-10.05, 4.74, 28.41], [-3.53, 2.61, 27.86], [-7.97, 2.61, 27.86], [-1.95, 0.3, 27.95], [-9.55, 0.3, 27.94], [0.02, 3.78, 26.66], [0.02, 6.33, 26.48], [0.01, 9.26, 26.07], [-1.54, 1.82, 26.02], [-9.97, 1.82, 26.02], [-3.44, 9.66, 25.69], [-8.06, 9.66, 25.69], [-7.67, 2.41, 25.37], [-3.84, 2.43, 25.37], [0.01, 1.1, 24.22], [0.02, 3.68, 24.17], [0.02, 6.59, 23.71], [-1.51, 9.14, 23.68], [-10.0, 9.15, 23.67], [-9.25, 2.03, 23.29], [-2.26, 2.04, 23.29], [-7.67, 9.8, 23.1], [-3.83, 9.81, 23.1], [0.01, 8.4, 21.83], [-0.0, 0.98, 21.73], [0.01, 3.91, 21.31], [-7.31, 1.44, 21.25], [-4.18, 1.42, 21.24], [-9.23, 9.28, 20.98], [-2.28, 9.24, 20.96], [-1.9, 2.24, 20.71], [-9.64, 2.19, 20.73], [-5.75, 0.64, 19.43], [-11.43, 8.15, 19.26], [-0.22, 1.4, 18.84], [-1.54, 3.93, 18.76], [-10.03, 3.79, 18.78], [-3.3, 1.57, 18.42], [-8.03, 1.68, 18.44], [-1.85, 9.37, 18.51], [-9.79, 9.83, 18.61]], "largest_force_eV_per_A": 0.025}, "run_times": ["structure search with the learned potential PET-MAD and D3 (170 atoms): 250 s on 16 vCPUs (AMD EPYC).", "r²SCAN+rVV10 relaxation of a slab in our DFT code, 3 runs (80 to 170 atoms): 38 to 525 s each on 16 vCPUs (AMD EPYC, Intel Xeon).", "r²SCAN+rVV10 single point of a slab in our DFT code (170 atoms): 305 s on 60 vCPUs (AMD EPYC).", "r²SCAN+rVV10 single point of a slab in our DFT code, 2 runs (80 to 90 atoms): 44 to 187 s each on 16 vCPUs (AMD EPYC, Intel Xeon)."]}